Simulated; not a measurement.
{"formula": "Ag2Ti4O9", "space_group": "C2/m", "property": "point defect", "of": {"defect": "interstitial O"}, "method": {"name": "HSE06 supercell at one k-point, with the atoms held where r²SCAN left them after a search in PBEsol, and corrected for its size", "program": "VASP 6.6.1, with our DFT code for the band gap and the permittivities, and pydefect 0.10.1 for the correction", "known_error": "This sort of defect wasn't checked systematically, but donors' levels deeper than 0.1 eV were 0.3 eV from measured ones on average, and anion vacancies' 0.5 eV."}, "notes": ["Charges from +2 to −2 were calculated, in a supercell of 90 atoms whose images lie 10.4 Å apart. There, at one mean-value k-point, away from Γ, VASP relaxed 16 defect structures with PBEsol, and then, with r²SCAN, the best at each charge that the defect held. A relaxation stops, often at its first step in the second functional, once it is predicted to gain under 4 meV more in the first or 8 meV in the second, and that gain is counted. One that runs out of steps may have up to 50 meV left. The size correction (after Kumagai and Oba) uses a static permittivity of 14 to 24 by axis.", "VASP then ran HSE06 on six of the defect's structures and on the perfect cell, with the atoms held. Those are the states that were stable in r²SCAN or might become so, and the hybrid hasn't tested any other charge. The valence-band top is the perfect cell's highest level, moved by r²SCAN's step from its k-point to the true top, and the gap of 3.2 eV is HSE06's by our DFT code.", "Only its likeliest places were calculated, so a lower one may have been missed.", "The remaining notes are on the crystal's structure and ground state.", "r²SCAN puts Cu's and Ag's filled d levels too high, so such a compound's gap is typically 0.8 to 1.5 eV too narrow, and can close."], "caution": "Some of these results are doubtful; see the notes after them.", "values": {"stable_charges": null, "transition_levels": null}, "structure": {"cell": {"a": 17.57, "b": 3.721, "c": 12.132, "beta": 110.14}, "sites": [["Ag", "4i", 0.0187, 0, 0.3801], ["Ag", "4i", 0.0597, 0, 0.1585], ["Ti", "4i", 0.2564, 0, 0.8363], ["Ti", "4i", 0.3017, 0, 0.6086], ["Ti", "4i", 0.3454, 0, 0.3821], ["Ti", "4i", 0.3853, 0, 0.1445], ["O", "4i", 0.1439, 0, 0.8436], ["O", "4i", 0.1873, 0, 0.6332], ["O", "4i", 0.229, 0, 0.4209], ["O", "4i", 0.2709, 0, 0.2057], ["O", "4i", 0.3188, 0, 0.9817], ["O", "4i", 0.3437, 0, 0.7665], ["O", "4i", 0.3881, 0, 0.5509], ["O", "4i", 0.4306, 0, 0.3354], ["O", "4i", 0.4813, 0, 0.1366]], "relaxed_in": "r²SCAN", "starting_structure": "a calculated one from the Materials Cloud three-dimensional crystals database, as copied in the data set Massive Atomic Diversity"}, "ground_state": {"method": "r²SCAN", "program": "our DFT code", "energy_above_hull_meV_per_atom": 20, "magnetic_order": "none"}, "notes_on_the_results": {"notes": ["Its levels in HSE06 aren't settled, since not every run finished soundly.", "Counting from the valence-band top, the study from r²SCAN's energies, in the same gap, has (+2/+1) at 0.29 eV; (+1/0) at 0.79 eV; (0/−2) at 1.20 eV. Not all of that study's levels are settled.", "These further numbers aren't settled. By HSE06's own states, at +1, 0, −1 and −2, (+1/0) lies 0.43 eV above the valence-band top, the metastable (−1/−2) lies 0.70 eV above the valence-band top and (0/−2) lies 1.44 eV above the valence-band top."]}, "run_times": {"this_property": ["Our DFT code, r²SCAN single point (30 atoms, 36 k-points): 19 s on 4 vCPUs (Intel Xeon).", "Our DFT code, HSE06 single point with band energies (30 atoms, 36 k-points, bands at 2 k-points): 6.9 min on 16 vCPUs (Intel Xeon).", "Our DFT code, r²SCAN single point with band energies (30 atoms, 60 k-points, bands at 4 k-points): 11 s on 16 vCPUs (Intel Xeon).", "Our DFT code, r²SCAN DFPT Γ-point phonons, permittivity and Born charges with their ground state (30 atoms, 60 k-points, 80-point k-mesh for the field's response in a reduced basis): 2.3 h on 16 vCPUs (AMD EPYC).", "pydefect, finite-size charge corrections, 28 runs: 2 to 6 s each on 4 vCPUs, summing to 74 s.", "Its runs, timed or not, include those on the perfect crystal, and the semilocal search for the defect's structures."]}}